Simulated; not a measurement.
{"formula": "ZnV3O(PO4)3", "space_group": "P2_1", "property": "magnetic ground state among collinear orders", "method": {"name": "r²SCAN+U (U = 1 eV on V)", "program": "dft", "known_error": "On oxides and halides with a U in our tests, it told rightly whether a magnet has a net moment or is an antiferromagnet in 158 of 184, missed measured ordered moments by 0.3 μB on average, and gave an order to 10 of 11 that really have none. Its competing phases and elements may have used any of our builds. Put on one zero, their energies agreed within 0.13 meV per atom in nine of ten, but about one magnetic run in fifty ended in another state."}, "notes": ["The moments are spins alone, and a site's is that within a sphere whose radius is about 0.4 of its atom's shortest bond.", "A label such as V3 counts that element's sites, in the structure's order.", "In our tests on oxides, the gap in r²SCAN with a U missed measured ones by 0.5 eV on average, and was about as often too wide as too narrow.", "With a U, an order of the d orbitals can distort a crystal far more than it really does."], "caution": "Some of these results are doubtful; see the notes after them.", "structure": {"cell": {"a": 7.328, "b": 6.245, "c": 10.702, "beta": 100.54}, "sites": [["Zn", "2a", 0.1127, 0, 0.1366], ["V", "2a", 0.1361, 0.0035, 0.7988], ["V", "2a", 0.2722, 0.5051, 0.4485], ["V", "2a", 0.4994, 0.2559, 0.0004], ["P", "2a", 0.1946, 0.5052, 0.1253], ["P", "2a", 0.2233, 0.5042, 0.7697], ["P", "2a", 0.2756, 0.0045, 0.5202], ["O", "2a", 0.0041, 0.0005, 0.9562], ["O", "2a", 0.0954, 0.6903, 0.7972], ["O", "2a", 0.0972, 0.3173, 0.7982], ["O", "2a", 0.1536, 0.508, 0.2595], ["O", "2a", 0.1576, 0.0048, 0.624], ["O", "2a", 0.2269, 0.2021, 0.4357], ["O", "2a", 0.2266, 0.8081, 0.4349], ["O", "2a", 0.2764, 0.5046, 0.6416], ["O", "2a", 0.2893, 0.7181, 0.1004], ["O", "2a", 0.2931, 0.2944, 0.1027], ["O", "2a", 0.373, 0.0087, 0.9107], ["O", "2a", 0.3976, 0.5054, 0.8772], ["O", "2a", 0.4828, 0.0047, 0.5825]], "relaxed_in": "r²SCAN+U (U = 1 eV on V)", "starting_structure": "a calculated one from the Materials Project"}, "values": {"magnetic_order": "ferromagnetic", "kind_of_order_is_decided_in_this_method": false, "net_moment_μB_per_formula_unit": 6.0, "magnetisation_T": 0.29, "site_moments_μB": {"V3": 1.6, "V1": 1.47, "V2": 1.5, "O11": -0.05}, "list_of_orders": [{"order": "parallel spins", "energy_meV_per_magnetic_atom": 0}, {"order": "spins opposed in none of the V3–V3 pairs at 3.12 Å, none of the V1–V2 pairs at 3.61 Å, all of the V2–V2 pairs at 4.56 Å and all of the V1–V2 pairs at 5.12 Å", "energy_meV_per_magnetic_atom": 0.5}, {"order": "spins opposed in none of the V3–V3 pairs at 3.12 Å, all of the V1–V2 pairs at 3.61 Å, none of the V2–V2 pairs at 4.56 Å and none of the V1–V2 pairs at 5.12 Å", "energy_meV_per_magnetic_atom": 0.9}, {"order": "spins opposed in all of the V3–V3 pairs at 3.12 Å, none of the V1–V2 pairs at 3.61 Å, none of the V2–V2 pairs at 4.56 Å and none of the V1–V2 pairs at 5.12 Å", "energy_meV_per_magnetic_atom": 10.1}]}, "ground_state": {"method": "r²SCAN+U", "program": "dft", "energy_above_hull_meV_per_atom": 68}, "notes_on_the_results": {"notes": ["By their coarse meshes of k-points, the list's energies can be several meV off.", "The crystal's relaxation began in space group P2_1/m with 40 atoms in the primitive cell, and didn't keep that symmetry.", "The magnetic order is undecided, since the lowest states are too close to rank with confidence. One of them has opposed spins and no net moment, and the values are for another.", "This is the lowest state found from 46 collinear starts. The list's distances and energies, per V, are from rougher runs with fewer k-points, on the structure relaxed from parallel spins. With the two compared states relaxed and with the full k-points, the best other state lies 0.5 meV per V higher. The gap depends on the order: in r²SCAN+U and on the same k-points, another state, with opposed spins and no net moment, has a gap that is 0.05 eV wider. The list leaves out further states, from +0.9 up.", "The electrons with a U may settle in several states, and this is the lowest that a search found in this cell. The orbitals with a U have less symmetry than the starting structure, and the atoms were free to follow."]}}